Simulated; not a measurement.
{"formula": "SrZnS2", "space_group": "Pnma", "property": "band gap", "method": {"name": "HSE06, without phonons or spin–orbit coupling, but for the values that name the coupling", "program": "dft", "known_error": "In our tests on 150 semiconductors to which it gave 1 to 4 eV, HSE06 missed the measured gap by 0.3 eV on average, and was up to about 1 eV too narrow in ionic ones."}, "values": {"band_gap_eV": 3.73, "gap_type": "direct", "valence_top_at": "Γ", "conduction_bottom_at": "Γ", "least_direct_gap_eV": 3.73, "band_gap_with_spin_orbit_eV": 3.72}, "structure": {"cell": {"a": 6.774, "b": 3.914, "c": 14.309}, "sites": [["Sr", "4c", 0.0612, 0.25, 0.161], ["Zn", "4c", 0.3823, 0.25, 0.9362], ["S", "4c", 0.2259, 0.25, 0.5247], ["S", "4c", 0.2493, 0.25, 0.7932]], "relaxed_in": "r²SCAN", "starting_structure": "a calculated one from the Alexandria database"}, "ground_state": {"method": "r²SCAN", "program": "dft", "energy_above_hull_meV_per_atom": 82, "band_gap_eV": 3.11, "magnetic_order": "none"}, "notes_on_the_results": {"notes": ["The gap with spin–orbit coupling is HSE06's, less the 0.01 eV that the coupling takes from the gap in r²SCAN on this structure."]}, "run_times": {"this_property": ["HSE06 single point with band energies (16 atoms, 18 k-points, bands at 6 k-points): 14 s on 16 vCPUs (AMD EPYC).", "r²SCAN+SOC single point with band energies (16 atoms, 24 k-points, with a search for the band edges over many further k-points): 23 s on 16 vCPUs (AMD EPYC).", "Together these used 9.9 vCPU-minutes.", "Of these, the runs added for a study of the band edges with spin–orbit coupling (methods run: r²SCAN+SOC) used 6.1 vCPU-minutes.", "A calculation may also rest on runs that weren't added for it."]}}